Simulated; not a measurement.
{"formula": "AgPdV2S4", "space_group": "P-3m1", "property": "a calculation that gave no result", "of": {"calculation": "the spins' linear response", "settings": {"transition": "Néel", "functional": "r2SCAN"}}, "method": {"name": "the spins' linear response, for the crystal as relaxed in r²SCAN", "program": "dft"}, "notes": ["The remaining notes are on the crystal's structure and ground state.", "Without a U, r²SCAN can turn an insulating sulfide or selenide with moments into a metal, as r²SCAN did GaV₄S₈ in our tests, though most such metals had no gap in HSE06 either.", "r²SCAN can give a metal moments that are too large, or that the real one lacks, and can choose the wrong order."], "caution": "The crystal's structure or ground state is in some doubt; see the notes after the results.", "structure": {"cell": {"a": 3.185, "c": 15.158}, "sites": [["Ag", "1a", 0, 0, 0], ["Pd", "1b", 0, 0, 0.5], ["V", "2d", "1/3", "2/3", 0.2538], ["S", "2c", 0, 0, 0.1586], ["S", "2c", 0, 0, 0.3493]], "relaxed_in": "r²SCAN", "starting_structure": "a calculated one from the Open Quantum Materials Database"}, "ground_state": {"method": "r²SCAN", "program": "dft", "energy_above_hull_meV_per_atom": 78, "magnetic_order": "antiferromagnetic", "kind_of_order_is_decided_in_this_method": false}, "notes_on_the_results": {"notes": ["The calculation in r²SCAN gave no ordering temperature. The response couldn't be completed, as happens where a moment dies on the finer mesh or the state is unstable, so there are no values.", "The remaining notes are on the crystal's structure and ground state.", "The magnetic order is undecided, since the lowest states are too close to rank with confidence.", "In its magnetic order, a distortion shifts atoms by up to 0.02 Å, which is averaged out in the structure that is given."]}, "run_times": {"this_calculation": ["r²SCAN single point (16 atoms, 75 k-points, spin-polarised, light settings): 11 s on 16 vCPUs (AMD EPYC).", "r²SCAN single point with exchange couplings, stopped by an error (16 atoms, 512 k-points, spin-polarised): 2.8 min on 32 vCPUs (AMD EPYC).", "Together these used 91 vCPU-minutes."]}}